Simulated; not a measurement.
{"formula": "Tl3AsS4", "space_group": "Pnma", "property": "relaxed structure and ground state", "method": {"name": "r²SCAN", "program": "dft", "spin_orbit_shift_from": {"band gap": "r²SCAN+SOC", "formation energy": "r²SCAN+SOC"}, "in_general": "The crystal is relaxed with density functional theory in a plane-wave PAW code, using r²SCAN, a meta-GGA functional, with spin. DFT starts from a learned potential's guess (PET-MAD or PET-OMat) where that lies near the starting structure, and from the starting structure too where the guess goes far. A few collinear magnetic orders are tried wherever a moment survives, and the relaxation keeps the starting symmetry unless such an order lowers it. All this is at 0 K, for perfectly ordered crystals, without zero-point energy, spin–orbit coupling, a Hubbard U or long-range dispersion forces."}, "structure": {"cell": {"a": 9.052, "b": 10.965, "c": 9.199}, "sites": [["Tl", "4c", 0.1054, 0.25, 0.1087], ["Tl", "8d", 0.067, 0.5518, 0.3042], ["As", "4c", 0.2193, 0.25, 0.5266], ["S", "4c", 0.1932, 0.25, 0.7639], ["S", "4c", 0.4992, 0.25, 0.0671], ["S", "8d", 0.1574, 0.5881, 0.9651]], "relaxed_in": "r²SCAN", "starting_structure": "a measured one from the Crystallography Open Database", "before_relaxation": {"space_group": "Pnma", "cell": {"a": 8.894, "b": 10.855, "c": 9.079}, "sites": [["Tl", "4c", 0.1163, 0.25, 0.1094], ["Tl", "8d", 0.0612, 0.5494, 0.3042], ["As", "4c", 0.2193, 0.25, 0.5256], ["S", "4c", 0.194, 0.25, 0.7662], ["S", "4c", 0.496, 0.25, 0.068], ["S", "8d", 0.1557, 0.5869, 0.9646]]}}, "values": {"volume_Å3_per_atom": 28.54, "density_g_per_cm3": 5.94, "formation_energy_eV_per_atom": -0.387, "cohesive_energy_eV_per_atom": 3.0, "band_gap_eV": 1.92, "least_direct_gap_eV": 1.97, "formation_energy_with_spin_orbit_eV_per_atom": -0.33, "band_gap_with_spin_orbit_eV": 1.83, "magnetic_order": "none"}, "measured": ["Measured at an unlisted temperature: a = 8.894 Å, b = 10.855 Å and c = 9.079 Å (Wilson et al., American Mineralogist 78, 1096, 1993; COD 9001566). The relaxed volume is 4.2% larger. In the measured cell, the relaxed fractional coordinates put every atom within 0.10 Å of its measured place."], "notes_on_the_results": {"notes": ["Relaxed Tl₃AsS₄: space group Pnma, 32 atoms in the primitive cell, 28.54 Å³ per atom, 5.94 g/cm³", "Neighbours: Tl1 has 5 S at 3.04 to 3.59 Å and 2 Tl at 3.78 Å [2 more S at 3.96 Å]. Tl2 has 7 S at 3.09 to 3.57 Å and 1 Tl at 3.78 Å. As has 4 S (3 at 2.17 and 1 at 2.20 Å) [AsS₄ tetrahedron]. S1 has 1 As at 2.20 Å and 5 Tl (2 at 3.09 and 3 at 3.27 Å). S2 has 1 As at 2.17 Å and 6 Tl at 3.13 to 3.59 Å. S3 has 1 As at 2.17 Å and 4 Tl at 3.04 to 3.55 Å. The shortest Tl–As distance is 3.71 Å.", "Formation energy: −0.387 eV per atom, from hcp Tl (space group P6_3/mmc), black As (space group Cmce, not its usual form) and orthorhombic S₈ (space group Fddd).", "Magnetism: no moments survive from a start with parallel spins.", "Band gap (r²SCAN): 1.92 eV, indirect, from the zone-boundary point k = (0, 0, 0.5) to a point near k = (0.17, 0, 0). The least direct gap is 1.97 eV, at a point near k = (0, 0, 0.17). Here k is in the reciprocal axes of the conventional cell.", "Band gap in r²SCAN, with spin–orbit coupling: 1.83 eV, against 1.92 eV without it. With it the least direct gap is 1.89 eV.", "In r²SCAN the coupling raises the formation energy by 0.057 eV per atom, to −0.330."]}, "run_times": {"this_calculation": ["The learned potential PET-MAD, first guess at the structure, which DFT may not use (32 atoms): 12 s on 4 vCPUs (Intel Xeon).", "r²SCAN single point (32 atoms, 18 k-points, spin-polarised): 26 s on 16 vCPUs (Intel Xeon).", "r²SCAN single point (32 atoms, 8 k-points): 12 s on 4 vCPUs (AMD EPYC).", "r²SCAN relaxation, 2 runs (32 atoms): 17 s (54 k-points, 2 steps) and 19 s (18 k-points, 7 steps) on 16 vCPUs (AMD EPYC).", "r²SCAN single point with band energies, 2 runs (32 atoms, 3×3×3 k-mesh): 17 s (bands at 31 k-points) and 19 s (bands at 49 k-points) on 16 vCPUs (AMD EPYC).", "r²SCAN+SOC single point with band energies (32 atoms, 8 k-points, bands at 14 k-points): 28 s on 16 vCPUs (AMD EPYC).", "Together these used 35 vCPU-minutes."]}}